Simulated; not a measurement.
{"formula": "Sc4BiS2", "space_group": "Cmcm", "property": "surface energy and work function", "of": {"face": "(0 0 1)", "termination": "half a plane of ScBi, with Sc at 1.69 Å beneath it as cut"}, "method": {"name": "r²SCAN on a slab", "program": "dft", "known_error": "In our r²SCAN tests, work functions were 0.2 eV too low on average and up to 0.7 (37 faces of 16 crystals), and five elements' mean surface energies within 21% of measurement; compounds' are untested."}, "notes": ["The surface stress is rough: in our test on one face of a metal, it went from 0.8 to 1.9 N/m with the mesh and the thickness.", "The cut leaves half of one plane on each side, and a face that ends in a whole plane can have very different values.", "The cut breaks 12.8 Sc–Bi (3.03 to 3.38 Å), 12.8 Sc–Sc (3.37 to 3.41 Å) and 4.3 Sc–S (2.50 Å) bonds per nm², for the two new faces together.", "The slab is bare and stoichiometric. A learned potential (PET-OMat) chose its cut and starting positions, from which r²SCAN relaxed it. A reconstruction may have been missed, and no other thickness was tried.", "The values leave out spin–orbit coupling."], "structure": {"cell": {"a": 3.846, "b": 12.199, "c": 12.442}, "sites": [["Sc", "4a", 0, 0, 0], ["Sc", "4c", 0, 0.425, 0.25], ["Sc", "8f", 0, 0.2599, 0.6144], ["Bi", "4c", 0, 0.1077, 0.25], ["S", "8f", 0, 0.3678, 0.0572]], "relaxed_in": "r²SCAN", "starting_structure": "a calculated one from the Alexandria database", "slab": {"atoms": 28, "thickness_A": 12.4, "surface_cell": {"a": 3.85, "b": 12.2, "gamma": 90.0}}}, "values": {"surface_energy_J_per_m2": 1.14, "work_function_eV": 3.61, "tensile_surface_stress_averaged_over_directions_N_per_m": 1.0, "outer_atoms_move_out_from_slab_middle_A": {"Sc": -0.1, "Bi": -0.13}}, "ground_state": {"method": "r²SCAN", "program": "dft", "energy_above_hull_meV_per_atom": 9, "magnetic_order": "none"}, "notes_on_the_results": {"notes": ["Another cut of this face gives 1.18 J/m², as the mean of its two sides."]}, "run_times": {"this_property": ["The learned potential PET-OMat, first guess at the structure, which DFT may not use (14 atoms): 10 s on 4 vCPUs (AMD EPYC).", "The learned potential PET-OMat, screening and relaxations of candidate slabs, 3 runs (at most 112 atoms): from 49 s (1 face) to 4.3 min (14 faces) on 16 vCPUs, summing to 6.2 min.", "r²SCAN relaxation in a fixed cell, 2 runs (cell with vacuum): 44 s (56 atoms, 15 k-points, 6 steps) and 64 s (28 atoms, 30 k-points, 5 steps) on 16 vCPUs (AMD EPYC).", "r²SCAN single point, 3 runs: from 88 s (14 atoms, 840 k-points) to 4.9 min (28 atoms, 75 k-points, cell with vacuum) on 4 vCPUs, summing to 8.5 min.", "r²SCAN single point (28 atoms, 450 k-points): 4 s on one H100 GPU.", "r²SCAN relaxation in a fixed cell, 2 runs (cell with vacuum, 5 steps): 37 s (14 atoms, 60 k-points) and 63 s (84 atoms, 9 k-points) on 16 vCPUs (AMD EPYC).", "r²SCAN single point, 4 runs: from 40 s (14 atoms, 810 k-points) to 94 s (14 atoms, 850 k-points) on 16 vCPUs (AMD EPYC), summing to 4.3 min.", "Together these used 4.3 vCPU-hours and 4 s of an H100.", "These runs were for 4 cuts of its faces together."]}}